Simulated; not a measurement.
{"formula": "YAu2ZnAl", "space_group": "I-4m2", "property": "electric field gradients and quadrupole couplings", "method": {"name": "r²SCAN", "program": "dft", "known_error": "These runs use's own PAW data, which differ from the ground state's."}, "notes": ["The gradients are for atoms at rest. Vzz is the tensor's principal value of largest size. A coupling is the size of eQVzz/h, for the isotope's tabulated quadrupole moment Q (Stone, IAEA, INDC(NDS)-0833, 2021).", "Spin–orbit coupling is left out, which can move the gradients at and beside Au. In our tests it moved some heavy elements' by next to nothing, and Bi's in Bi₂Se₃ by over half."], "caution": "Some of these results are doubtful; see the notes after them.", "values": {"sites": {"Y": {"Vzz_1e21_V_per_m2": 6.83, "asymmetry": 0.0}, "Au": {"Vzz_1e21_V_per_m2": -18.5, "asymmetry": 0.04, "Vzz_axis": "along c (towards a neighbouring Au)", "isotope": "197Au", "quadrupole_coupling_size_MHz": 245, "highest_NQR_line_MHz": 122}, "Zn": {"Vzz_1e21_V_per_m2": -2.6, "asymmetry": 0.0, "isotope": "67Zn", "quadrupole_coupling_size_MHz": 7.68, "highest_NQR_line_MHz": 2.3}, "Al": {"Vzz_1e21_V_per_m2": -1.47, "asymmetry": 0.0, "isotope": "27Al", "quadrupole_coupling_size_MHz": 5.21, "highest_NQR_line_MHz": 1.56}}}, "structure": {"cell": {"a": 3.973, "c": 12.303}, "sites": [["Y", "2a", 0, 0, 0], ["Au", "4e", 0, 0, 0.3883], ["Zn", "2c", 0, 0.5, 0.25], ["Al", "2d", 0, 0.5, 0.75]], "relaxed_in": "r²SCAN", "starting_structure": "a calculated one from the Alexandria database"}, "ground_state": {"method": "r²SCAN", "program": "dft", "energy_above_hull_meV_per_atom": 29, "magnetic_order": "none"}, "notes_on_the_results": {"notes": ["By Löwdin's projections in the DFT code, Au's d orbitals hold 9.62 electrons, and dxy + dx²−y² − (dxz + dyz)/2 − dz² is +0.02, with z along the axis of Vzz. These counts move charge from anions to cations, so they compare only between sites with like neighbours, and to about 0.03 electron. A positive imbalance makes Vzz more positive, but uneven p orbitals, which aren't counted, often outweigh it.", "The gradient at Au is less sure than the known error says. Those of linear gold(I) were 11 to 38% too small, and those of square-planar gold(III) up to 1.9 mm/s off, most of all where the measured one is near zero.", "At Y, Zn and Al, a coarser mesh of k-points may change the gradient by up to a quarter, or by 0.04 × 10²¹ V/m² where it is small."]}, "run_times": {"this_property": ["r²SCAN single point with electric field gradients (5 atoms, 3,969 k-points): 26 s on 4 vCPUs (Intel Xeon).", "r²SCAN single point with electric field gradients on a coarser k-mesh as a check (5 atoms, 1,944 k-points): 37 s on 4 vCPUs (Intel Xeon).", "r²SCAN single point (5 atoms, 972 k-points): 19 s on 4 vCPUs (AMD EPYC).", "Together these used 5.5 vCPU-minutes."]}}